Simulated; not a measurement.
{"formula": "C22H18N2O4", "space_group": "P-1", "property": "refractive index and optical absorption", "method": {"name": "r²SCAN+rVV10 by independent particles, moved to HSE06's gap, without excitons, local fields, phonons or spin–orbit coupling", "program": "dft", "known_error": "In our tests on three crystals of molecules or rare-gas atoms the refractive index was 6 to 9% too high, partly because their relaxed cells are denser than the measured ones."}, "notes": ["Local fields, which are strong in a molecule or a molecular ion, would lower the index most along its bonds, and can halve the birefringence, though they hardly changed a carbonate's.", "The onsets rest on HSE06's gap, which is too narrow in such crystals, and leave out excitons, which lower a real edge and so take back much of that error, or reverse it. In our two tests, that gap lay 0.3 and 0.4 eV above the measured edge of absorption.", "The remaining notes are on the crystal's structure and ground state.", "In a crystal of molecules, the gap in r²SCAN+rVV10 was typically 35 to 45% narrower than by G₀W₀ in our tests."], "structure": {"cell": {"a": 3.728, "b": 10.588, "c": 11.792, "alpha": 67, "beta": 91.43, "gamma": 88.18}, "sites": [["C", "2i", 0.0104, 0.0358, 0.4395], ["C", "2i", 0.1725, 0.9789, 0.3553], ["C", "2i", 0.2223, 0.1702, 0.9544], ["C", "2i", 0.247, 0.3005, 0.9511], ["C", "2i", 0.3054, 0.403, 0.3605], ["C", "2i", 0.3355, 0.5351, 0.3525], ["C", "2i", 0.3408, 0.1427, 0.8539], ["C", "2i", 0.3913, 0.4034, 0.848], ["C", "2i", 0.4254, 0.5402, 0.8365], ["C", "2i", 0.4253, 0.365, 0.2652], ["C", "2i", 0.4891, 0.6341, 0.2489], ["H", "2i", 0.0844, 0.8576, 0.6026], ["H", "2i", 0.1188, 0.0896, 0.0338], ["H", "2i", 0.1598, 0.3243, 0.0279], ["H", "2i", 0.1872, 0.3271, 0.4403], ["H", "2i", 0.2433, 0.5663, 0.4246], ["H", "2i", 0.3279, 0.041, 0.8524], ["H", "2i", 0.3288, 0.5694, 0.9093], ["H", "2i", 0.3571, 0.813, 0.3383], ["H", "2i", 0.3959, 0.261, 0.2711], ["O", "2i", 0.2419, 0.0546, 0.2498], ["O", "2i", 0.238, 0.8453, 0.4034], ["N", "2i", 0.4808, 0.2359, 0.7567]], "relaxed_in": "r²SCAN+rVV10", "starting_structure": "a measured one from the Crystallography Open Database"}, "values": {"refractive_index_at_long_wavelengths": 1.85, "electronic_permittivity": 3.41, "refractive_index_at_589_nm": 1.92, "refractive_index_at_589_nm_by_polarisation": {"at 26° from a": 1.54, "at 31° from c": 1.98, "at 49° from b": 2.18}, "birefringence_at_long_wavelengths": 0.557, "birefringence_at_589_nm": 0.648, "abbe_number": 15, "onset_of_direct_absorption_at_1_per_μm_eV": 3.72, "onset_above_band_gap_eV": 0.23, "onset_of_direct_absorption_at_10_per_μm_eV": 3.9, "direct_absorption_at_589_nm_per_μm": 0, "efficiency_of_an_ideal_solar_cell_0.5_μm_thick_by_direct_absorption_percent": 0.4}, "ground_state": {"method": "r²SCAN+rVV10", "program": "dft", "energy_above_hull_meV_per_atom": 192, "magnetic_order": "none"}, "notes_on_the_results": {"notes": ["Every transition is moved up by 0.70 eV, which makes the least direct gap 3.72 eV, as in HSE06. The band gap in HSE06 is 3.49 eV, and without phonons nothing is absorbed between the two.", "The transition across r²SCAN+rVV10's least direct gap, at Γ, is weak: its Kane energy 2|p|²/m is 0.58 eV, as a mean over polarisations. The first transition at that point whose mean Kane energy is 1 eV or more lies 0.76 eV higher.", "Some polarisation reaches 1 per μm at 3.72 eV, and at 4.31 eV all of them do, a spread of 0.58 eV. The first polarisation lies at 44° from a and the last at 29° from a, 73° apart.", "Up to 11 eV, the mean ε₂, smoothed by 0.1 eV, has peaks of 8.4 at 5.3 eV, 3.8 at 5.9 eV, 1.8 at 8.0 eV and 1.3 at 10.0 eV.", "The remaining notes are on the crystal's structure and ground state.", "Its volume ends 5% smaller than in the measured structure from which it began. The calculation leaves out thermal and zero-point expansion."]}, "run_times": {"this_property": ["HSE06 single point with band energies (46 atoms, 24 k-points, bands at 4 k-points): 44 s on 32 vCPUs (Intel Xeon).", "r²SCAN+rVV10 single point with independent-particle optics (46 atoms, 48 k-points, 177 bands, k·p interpolation between the k-points): 56 s on 16 vCPUs (Intel Xeon).", "r²SCAN+rVV10 single point with independent-particle optics (46 atoms, 48 k-points, 1 k-point for the optics, 64 empty bands): 32 s on 16 vCPUs (Intel Xeon).", "Together these used 47 vCPU-minutes."]}}